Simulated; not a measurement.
{"formula": "TiNb3Mn8", "space_group": "Cm", "property": "electric field gradients and quadrupole couplings", "method": {"name": "r²SCAN", "program": "dft", "known_error": "In our tests on 74 crystals, none a known magnet or with a U, 83 quadrupole couplings lay typically 10% from the measured ones, but small ones can be far off, and in four salts with nearly degenerate d orbitals Fe's Mössbauer splittings were mostly 1.6 to 3 times too large."}, "notes": ["The gradients are for atoms at rest. Vzz is the tensor's principal value of largest size. A coupling is the size of eQVzz/h, for the isotope's tabulated quadrupole moment Q (Stone, IAEA, INDC(NDS)-0833, 2021). A site's number counts its element's sites in the structure's order.", "The gradients are those of the magnetic state, whose order, uneven filling of the orbitals or slight distortion can give a site a gradient or an asymmetry that the structure's symmetry forbids. Where it makes a site's atoms differ, the largest is given. An NQR line leaves out the hyperfine field of that order, which would split it.", "The remaining notes are on the crystal's structure and ground state.", "r²SCAN can give a metal moments that are too large, or that the real one lacks, and can choose the wrong order.", "r²SCAN's large moments on Mn made several metals' volumes over 5% too large in our tests."], "caution": "Some of these results are doubtful; see the notes after them.", "values": {"sites": {"Ti": {"Vzz_1e21_V_per_m2": -1.65, "asymmetry": 0.93, "isotope": "49Ti", "quadrupole_coupling_size_MHz": 9.83, "highest_NQR_line_MHz": 1.91}, "Nb1": {"Vzz_1e21_V_per_m2": -3.8, "asymmetry": 0.25, "Vzz_axis": "towards a neighbouring Nb", "isotope": "93Nb", "quadrupole_coupling_size_MHz": 29.4, "highest_NQR_line_MHz": 4.87}, "Nb2": {"Vzz_1e21_V_per_m2": 2.61, "asymmetry": 0.56, "Vzz_axis": "along b", "isotope": "93Nb", "quadrupole_coupling_size_MHz": 20.2, "highest_NQR_line_MHz": 3.28}, "Nb3": {"Vzz_1e21_V_per_m2": -2.21, "asymmetry": 0.92, "Vzz_axis": "towards a neighbouring Mn", "isotope": "93Nb", "quadrupole_coupling_size_MHz": 17.1, "highest_NQR_line_MHz": 2.65}, "Mn1": {"Vzz_1e21_V_per_m2": 1.56, "asymmetry": 0.82, "isotope": "55Mn", "quadrupole_coupling_size_MHz": 12.4, "highest_NQR_line_MHz": 3.39}, "Mn2": {"Vzz_1e21_V_per_m2": 1.96, "asymmetry": 0.71, "isotope": "55Mn", "quadrupole_coupling_size_MHz": 15.7, "highest_NQR_line_MHz": 4.35}, "Mn3": {"Vzz_1e21_V_per_m2": -1.43, "asymmetry": 0.57, "isotope": "55Mn", "quadrupole_coupling_size_MHz": 11.4, "highest_NQR_line_MHz": 3.25}, "Mn4": {"Vzz_1e21_V_per_m2": -1.15, "asymmetry": 0.66, "isotope": "55Mn", "quadrupole_coupling_size_MHz": 9.18, "highest_NQR_line_MHz": 2.57}, "Mn5": {"Vzz_1e21_V_per_m2": -0.8, "asymmetry": 0.95, "isotope": "55Mn", "quadrupole_coupling_size_MHz": 6.35, "highest_NQR_line_MHz": 1.69}, "Mn6": {"Vzz_1e21_V_per_m2": 2.43, "asymmetry": 0.19, "isotope": "55Mn", "quadrupole_coupling_size_MHz": 19.4, "highest_NQR_line_MHz": 5.78}}}, "structure": {"cell": {"a": 8.546, "b": 5.044, "c": 8.096, "beta": 90.04}, "sites": [["Ti", "2a", 0, 0, 0], ["Nb", "2a", 0.0016, 0, 0.6267], ["Nb", "2a", 0.3316, 0, 0.1266], ["Nb", "2a", 0.333, 0, 0.4939], ["Mn", "2a", 0.511, 0, 0.8117], ["Mn", "2a", 0.6611, 0, 0.0657], ["Mn", "2a", 0.6663, 0, 0.5602], ["Mn", "2a", 0.856, 0, 0.3109], ["Mn", "4b", 0.0938, 0.2469, 0.313], ["Mn", "4b", 0.2696, 0.246, 0.814]], "relaxed_in": "r²SCAN", "starting_structure": "a guess, made by putting other elements into another crystal's structure, and relaxing or resizing it with learned potentials"}, "ground_state": {"method": "r²SCAN", "program": "dft", "energy_above_hull_meV_per_atom": 33, "magnetic_order": "ferrimagnetic", "kind_of_order_is_decided_in_this_method": false}, "notes_on_the_results": {"notes": ["By Löwdin's projections, Nb1's d orbitals hold 4.49 electrons, and dxy + dx²−y² − (dxz + dyz)/2 − dz² is −0.01, with z along the axis of Vzz; Nb2's d orbitals hold 4.52 electrons, and dxy + dx²−y² − (dxz + dyz)/2 − dz² is +0.08, with z along the axis of Vzz; Nb3's d orbitals hold 4.48 electrons, and dxy + dx²−y² − (dxz + dyz)/2 − dz² is −0.06, with z along the axis of Vzz. These counts move charge from anions to cations, so they compare only between sites with like neighbours, and to about 0.03 electron. A positive imbalance makes Vzz more positive, but uneven p orbitals, which aren't counted, often outweigh it.", "At Ti, Mn1, Mn2, Mn3, Mn4, Mn5 and Mn6, a coarser mesh of k-points may change the gradient by up to a quarter, or by 0.04 × 10²¹ V/m² where it is small.", "Where the asymmetry is near 1, Vzz's sign and axis say little.", "The remaining notes are on the crystal's structure and ground state.", "The crystal's relaxation began in space group P3m1 with 12 atoms in the primitive cell, and didn't keep that symmetry.", "The magnetic order is undecided, since the runs disagree on how the lowest states rank.", "Against the structure on which the magnetic orders were first compared, the lowest one's relaxation strains the crystal by up to 3.1% and shifts atoms by up to 0.11 Å."]}, "run_times": {"this_property": ["r²SCAN single point with electric field gradients, 2 runs (12 atoms, spin-polarised): 91 s (480 k-points) and 2.8 min (1,024 k-points) on 16 vCPUs (AMD EPYC).", "r²SCAN single point (12 atoms, 480 k-points, spin-polarised): 92 s on 16 vCPUs (AMD EPYC).", "Together these used 93 vCPU-minutes."]}}